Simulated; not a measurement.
{"formula": "TmCo12B6", "space_group": "R-3m", "property": "electric field gradients and quadrupole couplings", "method": {"name": "r²SCAN", "program": "our DFT code", "known_error": "In our tests on 74 crystals, none a known magnet or with a U, 83 quadrupole couplings lay typically 10% from the measured ones, but small ones can be far off, and in four salts with nearly degenerate d orbitals Fe's Mössbauer splittings were mostly 1.6 to 3 times too large."}, "notes": ["The gradients are for atoms at rest. Vzz is the tensor's principal value of largest size. A coupling is the size of eQVzz/h, for the isotope's tabulated quadrupole moment Q (Stone, IAEA, INDC(NDS)-0833, 2021). A site's number counts its element's sites in the structure's order.", "The gradients are those of the magnetic state, whose order, uneven filling of the orbitals or slight distortion can give a site a gradient or an asymmetry that the structure's symmetry forbids. Where it makes a site's atoms differ, the largest is given. An NQR line leaves out the hyperfine field of that order, which would split it.", "In our tests on five metals of lanthanides with 4f in the core, each relaxed in both codes, our DFT code's and VASP's gradients at atoms other than the lanthanide and Pt differed by up to a quarter, and small ones and their asymmetries by more.", "Any hyperfine field from the 4f moments of Tm is left out.", "The remaining notes are on the crystal's structure and ground state.", "Tm is calculated as trivalent, with its 4f electrons held in the core, so their moment and levels are left out. Its PAW file is pslibrary's, regenerated with an added f projector that was set by agreement with VASP.", "r²SCAN puts the magnetic metals Cr, Fe and Co too low in energy beside many of their compounds, so one that has been made can seem unstable, most of all where that element is among its competing phases.", "r²SCAN can give a metal moments that are too large, or that the real one lacks, and can choose the wrong order."], "caution": "Some of these results are doubtful; see the notes after them.", "structure": {"cell": {"a": 9.322, "c": 7.335}, "sites": [["Tm", "3a", 0, 0, 0], ["Co", "18g", 0.3678, 0, 0.5], ["Co", "18h", 0.0903, 0.9097, 0.3657], ["B", "18h", 0.1499, 0.8501, 0.6185]], "relaxed_in": "r²SCAN", "starting_structure": "a calculated one from the Materials Project"}, "values": {"sites": {"Tm": {"Vzz_1e21_V_per_m2": null}, "Co1": {"Vzz_1e21_V_per_m2": 2.6, "asymmetry": 0.76, "isotope": "59Co", "quadrupole_coupling_size_MHz": 26.4, "highest_NQR_line_MHz": 5.3}, "Co2": {"Vzz_1e21_V_per_m2": -3.19, "asymmetry": 0.21, "isotope": "59Co", "quadrupole_coupling_size_MHz": 32.4, "highest_NQR_line_MHz": 6.91}, "B": {"Vzz_1e21_V_per_m2": 0.75, "asymmetry": 0.68, "Vzz_axis": "at 69° to its shortest bond (to Co)", "isotope": "11B", "quadrupole_coupling_size_MHz": 0.736, "highest_NQR_line_MHz": 0.395}}}, "ground_state": {"method": "r²SCAN", "program": "our DFT code", "energy_above_hull_meV_per_atom": 32, "magnetic_order_without_4f_moments": "ferromagnetic", "kind_of_order_is_decided_in_this_method": false}, "notes_on_the_results": {"notes": ["In 10²¹ V/m², Vzz comes out as −6.53 (asymmetry 0.00) at Tm. That isn't given as a value, since the 4f electrons are frozen as a round shell, which leaves out their own gradient.", "By Löwdin's projections, B's p orbital along the axis of Vzz holds 0.91 electrons, and the two across it 0.96 each on average. These counts move charge from anions to cations, so they compare only between sites with like neighbours, and to about 0.03 electron. In our tests an imbalance of under 0.2 electron followed the gradient poorly.", "At Co1 and Co2, a coarser mesh of k-points may change the gradient by up to a quarter, or by 0.04 × 10²¹ V/m² where it is small.", "The remaining notes are on the crystal's structure and ground state.", "The magnetic order is undecided, since the lowest states are too close to rank with confidence."]}, "run_times": {"this_property": ["Our DFT code, r²SCAN single point with electric field gradients, 2 runs (19 atoms, spin-polarised): 58 s (540 k-points) and 1.8 min (11×11×11 k-mesh) on 16 vCPUs (AMD EPYC).", "Our DFT code, r²SCAN single point (19 atoms, 1,024 k-points, spin-polarised): 1.7 min on 16 vCPUs (AMD EPYC).", "Together these used 71 vCPU-minutes."]}}